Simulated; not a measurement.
{"formula": "Dy2Cu2In", "space_group": "P4/mbm", "property": "Bader charges", "method": {"name": "r²SCAN, with Bader's analysis of the density", "program": "our DFT code", "known_error": "In our tests on ten compounds of lanthanides with 4f in the core, our DFT code's charge on the lanthanide was 0.03 to 0.08 e higher than VASP's, and no other element's differed by more."}, "notes": ["A Bader charge is not an oxidation state: in a salt it's usually smaller, and in an alloy it also counts how the atoms share the space.", "Our own script averages the atoms' charges, and gives any maximum of the density on a bond between two like atoms of a non-metal or metalloid to those atoms.", "Electrons between the atoms, as in an electride, count as an atom's unless the density has a maximum there.", "The remaining notes are on the crystal's structure and ground state.", "Dy is calculated as trivalent, with its 4f electrons held in the core, so their moment and levels are left out. Its PAW file is pslibrary's, regenerated with an added f projector that was set by agreement with VASP."], "values": {"mean_charges_e": {"Dy": 1.45, "Cu": -1.08, "In": -0.76}, "mean_basin_volumes_Å3": {"Dy": 17.5, "Cu": 20.2, "In": 28.2}}, "structure": {"cell": {"a": 7.487, "c": 3.701}, "sites": [["Dy", "4g", 0.1733, 0.6733, 0], ["Cu", "4h", 0.3804, 0.8804, 0.5], ["In", "2b", 0, 0, 0.5]], "relaxed_in": "r²SCAN", "starting_structure": "a calculated one from the Open Quantum Materials Database"}, "ground_state": {"method": "r²SCAN", "program": "our DFT code", "energy_above_hull_meV_per_atom": 0, "magnetic_order_without_4f_moments": "none"}, "run_times": {"this_property": ["Our DFT code, r²SCAN single point with Bader charges (10 atoms, 448 k-points): 32 s on 4 vCPUs (AMD EPYC)."]}}